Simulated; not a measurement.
{"formula": "Zr3AlN", "space_group": "Cmcm", "property": "electric field gradients and quadrupole couplings", "method": {"name": "r²SCAN", "program": "dft", "known_error": "In our tests on 74 crystals, 83 quadrupole couplings of various elements lay typically 10% from the measured ones, and within 25% four times in five, though small ones can be far off."}, "notes": ["The gradients are for atoms at rest. Vzz is the tensor's principal value of largest size. A coupling is the size of eQVzz/h, for the isotope's tabulated quadrupole moment Q (Stone, IAEA, INDC(NDS)-0833, 2021). A site's number counts its element's sites in the structure's order."], "caution": "Some of these results are doubtful; see the notes after them.", "structure": {"cell": {"a": 3.37, "b": 11.539, "c": 8.996}, "sites": [["Zr", "4c", 0, 0.0451, 0.25], ["Zr", "8f", 0, 0.3733, 0.0423], ["Al", "4c", 0, 0.7474, 0.25], ["N", "4a", 0, 0, 0]], "relaxed_in": "r²SCAN", "starting_structure": "a calculated one from the Materials Project"}, "values": {"sites": {"Zr1": {"Vzz_1e21_V_per_m2": 12.6, "asymmetry": 0.24, "isotope": "91Zr", "quadrupole_coupling_size_MHz": 53.8, "highest_NQR_line_MHz": 16.0}, "Zr2": {"Vzz_1e21_V_per_m2": 5.9, "asymmetry": 0.39, "isotope": "91Zr", "quadrupole_coupling_size_MHz": 25.1, "highest_NQR_line_MHz": 7.33}, "Al": {"Vzz_1e21_V_per_m2": 2.77, "asymmetry": 0.62, "Vzz_axis": "along a", "isotope": "27Al", "quadrupole_coupling_size_MHz": 9.82, "highest_NQR_line_MHz": 2.77}, "N": {"Vzz_1e21_V_per_m2": -0.48, "asymmetry": 0.1, "isotope": "14N", "quadrupole_coupling_size_MHz": 0.236, "highest_NQR_line_MHz": 0.182}}}, "ground_state": {"method": "r²SCAN", "program": "dft", "energy_above_hull_meV_per_atom": 0, "magnetic_order": "none"}, "notes_on_the_results": {"notes": ["By Löwdin's projections, Al's p orbital along the axis of Vzz holds 0.74 electrons, and the two across it 0.94 each on average. These counts move charge from anions to cations, so they compare only between sites with like neighbours, and to about 0.03 electron. So small an imbalance says little about the gradient.", "At Zr1, Zr2 and N, a coarser mesh of k-points may change the gradient by up to a quarter, or by 0.04 × 10²¹ V/m² where it is small."]}, "run_times": {"this_property": ["r²SCAN single point with electric field gradients, 2 runs (10 atoms): 7 s (1,176 k-points) and 14 s (2,304 k-points) on 16 vCPUs (AMD EPYC).", "r²SCAN single point (10 atoms, 576 k-points): 16 s on 4 vCPUs (AMD EPYC).", "Together these used 6.7 vCPU-minutes."]}}